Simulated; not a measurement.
{"formula": "Ga(SO4)(OH)", "space_group": "C2/c", "property": "spin–orbit splittings at the band edges", "method": {"name": "r²SCAN with spin–orbit coupling", "program": "dft", "known_error": "In our tests on 11 semiconductors with no atom heavier than tellurium, r²SCAN's split-off energies were typically 5% under the measured ones (in Carrier and Wei, arXiv:cond-mat/0403409), while its gaps are usually too narrow, and its spin splittings have had only one test against measurement (Sakano et al., arXiv:1205.3005)."}, "notes": ["The bands, and so the gap, were made self-consistent with spin–orbit coupling, with no atom moved.", "The crystal has an inversion, which with time reversal keeps every level twofold, so no band's spins are split.", "The remaining notes are on the crystal's structure and ground state.", "The gap in r²SCAN is typically 20 to 30% too narrow, by our tests."], "values": {"r²SCAN_gap_without_the_coupling_eV": 4.97, "r²SCAN_gap_with_the_coupling_eV": 4.97, "valence_top_at": "Γ", "conduction_bottom_at": "Γ", "valence_spin_splitting_meV": 0, "valence_spin_splitting_coefficient_α_eV_Å": 0, "conduction_spin_splitting_meV": 0, "conduction_spin_splitting_coefficient_α_eV_Å": 0}, "structure": {"cell": {"a": 7.291, "b": 7.135, "c": 7.161, "beta": 119.4}, "sites": [["Ga", "4a", 0, 0, 0], ["H", "4e", 0, 0.2269, 0.25], ["S", "4e", 0, 0.6175, 0.25], ["O", "4e", 0, 0.0912, 0.25], ["O", "8f", 0.0025, 0.2645, 0.9207], ["O", "8f", 0.1836, 0.4919, 0.3407]], "relaxed_in": "r²SCAN", "starting_structure": "a guess, made by putting other elements into another crystal's structure, and relaxing or resizing it with learned potentials"}, "ground_state": {"method": "r²SCAN", "program": "dft", "energy_above_hull_meV_per_atom": 0, "magnetic_order": "none"}, "notes_on_the_results": {"notes": ["Without the coupling, neither edge is a threefold level that lies clear of the other bands, so no split-off energy is given."]}, "run_times": {"this_property": ["r²SCAN+SOC single point with band energies (16 atoms, 64 k-points, with a search for the band edges over many further k-points): 14 s on 16 vCPUs (Intel Xeon)."]}}